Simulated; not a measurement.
{"formula": "C28H38Br2Cu2N2P2PtS2", "space_group": "P-1", "property": "Bader charges", "method": {"name": "r²SCAN+rVV10, with Bader's analysis of the density", "program": "our DFT code", "known_error": "In our tests on over 100 crystals, our DFT code's and VASP's mean charges of an element differed by 0.01 e in the median, and by about 0.3 e at most, in perchlorates, where our DFT code's match a calculation with all the electrons."}, "notes": ["Sites are numbered by element in the order of the structure's list, and are given only where an element's atoms differ by 0.05 e or more.", "A Bader charge is not an oxidation state: in a salt it's usually smaller, and in an alloy it also counts how the atoms share the space.", "Our own script averages the atoms' charges, and gives any maximum of the density on a bond between two like atoms of a non-metal or metalloid to those atoms.", "The values leave out spin–orbit coupling.", "The remaining notes are on the crystal's structure and ground state.", "r²SCAN binds monovalent Cu in halides too weakly against divalent Cu and the metal, by 0.3 to 0.5 eV for each Cu atom in our tests against measurement. So it makes the real CuCl, CuBr and CuI unstable, and halides with less Cu too stable.", "r²SCAN+rVV10 puts Cu's and Ag's filled d levels too high, so such a compound's gap is typically 0.6 to 1.1 eV too narrow, and can close."], "values": {"mean_charges_e": {"N": -1.33, "H": 0.07, "Pt": 0.21, "Cu": 0.59, "C": -0.15, "P": 2.01, "S": 0.1, "Br": -0.58}, "charges_of_unlike_sites_e": {"H1": 0.04, "H2": 0.1, "H3": 0.06, "H4": 0.1, "H5": 0.08, "H6": 0.06, "H7": 0.07, "H8": 0.07, "H9": 0.06, "H10": 0.07, "H11": 0.11, "H12": 0.04, "H13": 0.06, "H14": 0.05, "H15": 0.05, "H16": 0.05, "H17": 0.05, "H18": 0.06, "H19": 0.07, "C1": -0.69, "C2": 0.95, "C3": 0.05, "C4": -0.7, "C5": -0.21, "C6": -0.7, "C7": -0.47, "C8": -0.03, "C9": 0.05, "C10": -0.01, "C11": -0.03, "C12": -0.19, "C13": -0.14, "C14": -0.02}, "mean_basin_volumes_Å3": {"N": 22.4, "H": 6.6, "Pt": 24.5, "Cu": 15.5, "C": 11.5, "P": 9.5, "S": 26.5, "Br": 36.7}}, "structure": {"cell": {"a": 9.076, "b": 9.545, "c": 9.897, "alpha": 78.07, "beta": 82.98, "gamma": 89.43}, "sites": [["N", "2i", 0.0352, 0.7244, 0.4601], ["H", "2i", 0.0284, 0.354, 0.0775], ["H", "2i", 0.0381, 0.601, 0.1897], ["H", "2i", 0.0866, 0.6594, 0.7593], ["H", "2i", 0.1159, 0.4676, 0.3142], ["H", "2i", 0.1186, 0.1532, 0.3645], ["H", "2i", 0.159, 0.9854, 0.317], ["H", "2i", 0.1642, 0.0743, 0.6363], ["H", "2i", 0.1649, 0.686, 0.9081], ["H", "2i", 0.1729, 0.9035, 0.5884], ["H", "2i", 0.2201, 0.373, 0.6029], ["H", "2i", 0.2267, 0.6171, 0.2157], ["H", "2i", 0.2309, 0.1452, 0.2043], ["H", "2i", 0.2825, 0.9401, 0.7151], ["H", "2i", 0.3356, 0.8387, 0.4021], ["H", "2i", 0.3393, 0.5942, 0.466], ["H", "2i", 0.41, 0.4378, 0.9613], ["H", "2i", 0.4731, 0.3364, 0.1751], ["H", "2i", 0.4908, 0.7558, 0.3223], ["H", "2i", 0.4978, 0.9409, 0.3262], ["Pt", "1a", 0, 0, 0], ["Cu", "2i", 0.3561, 0.0922, 0.9561], ["C", "2i", 0.0661, 0.7015, 0.8543], ["C", "2i", 0.0709, 0.6618, 0.3737], ["C", "2i", 0.1159, 0.5817, 0.2671], ["C", "2i", 0.1361, 0.0979, 0.2779], ["C", "2i", 0.1514, 0.1513, 0.9142], ["C", "2i", 0.1765, 0.9596, 0.6736], ["C", "2i", 0.2396, 0.2562, 0.8693], ["C", "2i", 0.2851, 0.4377, 0.6525], ["C", "2i", 0.3041, 0.3899, 0.793], ["C", "2i", 0.3532, 0.5628, 0.5749], ["C", "2i", 0.3939, 0.4733, 0.853], ["C", "2i", 0.4419, 0.6452, 0.6355], ["C", "2i", 0.4563, 0.836, 0.3831], ["C", "2i", 0.461, 0.5987, 0.776], ["P", "2i", 0.0286, 0.8915, 0.8103], ["S", "2i", 0.4656, 0.1967, 0.4551], ["Br", "2i", 0.3913, 0.8392, 0.0283]], "relaxed_in": "r²SCAN+rVV10", "starting_structure": "a measured one from the Crystallography Open Database"}, "ground_state": {"method": "r²SCAN+rVV10", "program": "our DFT code", "energy_above_hull_meV_per_atom": 207, "magnetic_order": "none"}, "notes_on_the_results": {"notes": ["The remaining notes are on the crystal's structure and ground state.", "The crystal's relaxation began in space group P1 with 77 atoms in the primitive cell, and ended within 0.03 Å of the higher symmetry of space group P-1."]}, "run_times": {"this_property": ["Our DFT code, r²SCAN+rVV10 single point with Bader charges (77 atoms, 48 k-points): 85 s on 16 vCPUs (AMD EPYC)."]}}